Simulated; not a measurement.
{"material": "Au₅Zn₈ with Pb on 5 of 16 Zn sites", "family": "alloyed compounds of solder joints and wire bonds", "design": {"compound": "Au5Zn8", "pad_additive": "none", "pad_percent": 10, "solder_additive": "Pb", "solder_percent": 30}, "formula": "Au10Zn11Pb5", "started_from": "a measured structure of the plain compound (Wyckoff, The Structure of Crystals, second edition, 1931; Crystallography Open Database 5910022)", "space_group_of_that_start": "I-43m", "method": "r²SCAN, at 0 K, with the cell and atoms relaxed and without spin–orbit coupling", "check_against_measurements": {"summary": "For plain compounds the change of volume passed its check against diffraction, where differences between two missed by 1.6 percentage points (root mean square, 106 crystals), or 2.1 for those of Fe and Co (19). So did an additive's effect on it in alloys without Fe or Co, missing by 0.8 in 10 series. The heat was compared with calorimetry on 52 crystals, and on 11 additions, whose effects it missed by 3.7 kJ for each mole of atoms, against a bar of 2.5, and the energy above rivals is unchecked.", "properties": {"change of volume": {"bar": "missed, with an error in an additive's effect of 1.01 percentage points in alloys with Fe or Co, the only ones that missed, against a bar of 1 and 1.7 for predicting no change", "least_change_taken_as_resolved": "2.2 percentage points"}, "heat of reaction": {"bar": "missed, with an error in a change of 11 kJ for each mole of atoms, against a bar of 8 and 27 for predicting no change", "least_change_taken_as_resolved": "11.1 kJ/mol of atoms"}}}, "warnings": "The compound is in the lowest of the ordered structures that were tried, which isn't always the one that is known, and it may form only when hot or under pressure. Most measured compounds of Cu, Ni, Fe and Co give out more heat than is calculated, so a positive heat needn't mean that one doesn't form. The rivals are the elements and a list of binary compounds, calculated in the same way, with no solid solutions or ternary compounds. Phonons aren't tested.", "volume_change_on_forming_from_the_solid_elements_percent": 4.82, "heat_of_formation_kJ_per_mole_of_atoms": -8.32, "energy_above_its_rivals_kJ_per_mole_of_atoms": 8.57, "rivals_lowest_mixture_by_shares_of_the_atoms": {"Pb": 0.192, "AuZn": 0.731, "AuZn3": 0.077}, "largest_move_of_an_atom_on_relaxing_angstrom": 2.17, "largest_strain_of_the_cells_shape_percent": 20.5, "passes_the_test_of_stability": false, "test_of_stability": "On relaxing, no atom moves by over 0.6 Å and the cell's shape strains by at most 12%. The crystal also lies at most 5 kJ for each mole of atoms above its rivals, or, if the compound without additives already lies above its own rivals, at most 5 kJ more than that.", "volume_cubic_angstrom_per_atom": 19.751, "density_g_per_cm3": 12.045, "structure_before_relaxing": {"cell_angstrom": [[5.052, -7.1446, 0.0], [5.052, 7.1446, 0.0], [-5.052, 0.0, 7.1446]], "symbols": ["Au", "Au", "Au", "Au", "Au", "Au", "Au", "Au", "Au", "Au", "Zn", "Zn", "Zn", "Zn", "Pb", "Pb", "Zn", "Zn", "Zn", "Pb", "Zn", "Zn", "Pb", "Zn", "Zn", "Pb"], "fractional_positions": [[0.344, 0.0, 0.0], [-0.0, 0.344, 0.0], [0.656, 0.656, 0.656], [-0.0, 0.0, 0.344], [0.3558, 0.3558, 0.0], [0.6442, 0.0, 0.6442], [0.6442, 0.6442, 0.0], [0.3558, 0.0, 0.3558], [-0.0, 0.3558, 0.3558], [-0.0, 0.6442, 0.6442], [0.7822, -0.0, 0.0], [-0.0, 0.7822, 0.0], [0.2178, 0.2178, 0.2178], [0.0, 0.0, 0.7822], [0.3744, 0.7238, 0.7238], [-0.0, 0.6506, 0.2762], [0.6256, 0.3494, 0.3494], [-0.0, 0.2762, 0.6506], [0.6506, 0.2762, -0.0], [0.7238, 0.7238, 0.3744], [0.2762, 0.6506, -0.0], [0.3494, 0.3494, 0.6256], [0.6506, 0.0, 0.2762], [0.3494, 0.6256, 0.3494], [0.2762, -0.0, 0.6506], [0.7238, 0.3744, 0.7238]]}, "structure_after_relaxing": {"cell_angstrom": [[5.5133, -8.1853, -0.1446], [5.5133, 8.1853, -0.1446], [-5.7608, 0.0, 5.8407]], "symbols": ["Au", "Au", "Au", "Au", "Au", "Au", "Au", "Au", "Au", "Au", "Zn", "Zn", "Zn", "Zn", "Pb", "Pb", "Zn", "Zn", "Zn", "Pb", "Zn", "Zn", "Pb", "Zn", "Zn", "Pb"], "fractional_positions": [[0.27402, 0.0222, -0.0788], [0.0222, 0.27402, -0.0788], [0.59755, 0.59755, 0.63207], [0.26312, 0.26312, 0.50034], [0.35163, 0.35163, -0.06124], [0.65916, -0.04936, 0.69622], [0.89379, 0.89379, 0.16262], [0.29693, -0.17791, 0.36904], [-0.17791, 0.29693, 0.36904], [-0.04936, 0.65916, 0.69622], [0.93687, 0.18512, 0.15982], [0.18512, 0.93687, 0.15982], [0.28182, 0.28182, 0.2061], [-0.06307, -0.06307, 0.88246], [0.26793, 0.62426, 0.60285], [-0.09762, 0.51807, 0.16939], [0.60294, 0.39012, 0.27632], [0.01713, 0.21891, 0.57332], [0.54146, 0.07708, -0.10109], [0.79635, 0.79635, 0.42289], [0.07708, 0.54146, -0.10109], [0.57152, 0.57152, 0.92076], [0.51807, -0.09762, 0.16939], [0.39012, 0.60294, 0.27632], [0.21891, 0.01713, 0.57332], [0.62426, 0.26793, 0.60285]]}, "additives_sites": "One ordered arrangement, the lowest that the learned potential PET-MAD found on relaxing candidates. It also gave the starting volume.", "unused_percentage": "Where the design's additive is \"none\", nothing is added, and the percentage beside it has no effect.", "run_times": ["search of arrangements with the learned potential PET-MAD (26 atoms): 123 s on 16 vCPUs (AMD EPYC).", "r²SCAN relaxation of the cell, 4 runs (26 atoms): 1,941 to 4,950 s each on 16 vCPUs (AMD EPYC, Intel Xeon).", "r²SCAN bands in the DFT code (26 atoms): 219 s on 16 vCPUs (Intel Xeon)."]}